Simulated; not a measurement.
{"formula": "Mn3B7O13Br", "space_group": "F-43c", "property": "effective masses", "method": {"name": "r²SCAN+U without spin–orbit coupling or phonons, as the bare bands' conductivity masses, averaged over each edge's carriers at 300 K", "program": "The DFT code and BoltzTraP2 26.3.1"}, "notes": ["The distance to the next band is the least at one k-point, among the states within 0.1 eV of the edge.", "The moments are held in their order, which a real crystal may have lost at 300 K. Another order, even of nearly the same energy, can halve or double a heavy mass.", "These masses can depend strongly on the U, and with the same U two codes differed by a quarter in one of our tests. Real carriers in such a crystal may hop as small polarons, which are left out.", "The remaining notes are on the crystal's structure and ground state.", "A real form can lie above another if it is made at high pressure or temperature. DFT can also misrank two forms, as r²SCAN puts rutile above anatase, and hcp Co above bcc.", "In our tests on oxides of divalent Mn or Ni, the gap in r²SCAN with a U was mostly too narrow, by up to 1.8 eV.", "r²SCAN+U can choose the wrong magnetic order, or give one to a crystal that really has none."], "caution": "Some of these results are doubtful; see the notes after them.", "structure": {"cell": {"a": 12.272}, "sites": [["Mn", "24c", 0, 0.25, 0.25], ["B", "24d", 0.25, 0, 0], ["B", "32e", 0.0796, 0.0796, 0.0796], ["O", "8a", 0, 0, 0], ["O", "96h", 0.0219, 0.0943, 0.1799], ["Br", "8b", 0.25, 0.25, 0.25]], "relaxed_in": "r²SCAN+U (U = 1.7 eV on Mn)", "starting_structure": "a calculated one from the Materials Project"}, "values": {"electron_mass_mₑ": 1.4, "electron_density_of_states_mass_mₑ": 1.3, "effective_density_of_conduction_states_at_300_K_per_cm3": 3.6e+19, "conduction_bottom_at": "Γ", "distance_to_the_next_conduction_band_of_its_spin_eV": 0.2, "hole_mass_mₑ": 29, "hole_density_of_states_mass_mₑ": 18, "effective_density_of_valence_states_at_300_K_per_cm3": 1.9e+21, "valence_top_at": "X", "distance_to_the_next_valence_band_of_its_spin_eV": 0.0}, "ground_state": {"method": "r²SCAN+U", "program": "dft", "energy_above_hull_meV_per_atom": 8, "magnetic_order": "antiferromagnetic"}, "notes_on_the_results": {"notes": ["The remaining notes are on the crystal's structure and ground state.", "The crystal lies 8 meV per atom above another structure of this formula, one from the Materials Project in space group Pca2_1."], "on_the_method": {"known_error": "We have no test on magnets or on bands as narrow as its holes', whose masses depend strongly on the functional and the U, and whose real carriers often hop as small polarons."}}, "run_times": {"this_property": ["r²SCAN+U single point with band energies, 5 runs (48 atoms, 5×5×5 k-mesh, spin-polarised): from 67 s (bands at 28 k-points) to 7.1 min (bands at 320 k-points) on 16 vCPUs (AMD EPYC), summing to 18 min.", "BoltzTraP2, band interpolation and Boltzmann transport (48 atoms, 20 bands, 160 irreducible k-points): 9 s on 4 vCPUs (AMD EPYC).", "Together these used 4.9 vCPU-hours."]}}